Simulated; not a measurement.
{"property": "the formation energy and dipole of a step, from a vicinal face", "crystal": "fcc Pt", "terrace": "(100)", "step": "the step along [011]", "vicinal_face": "(5 -1 1)", "PBEsol_sizes_ang": {"terraces' width": 6.92, "step's period": 2.77, "step's height": 1.96}, "series": ["The step along [011] on Pt(100), by the terraces' width", "The step along [011] between (100) terraces, on the (5 -1 1) faces of fcc crystals, by the crystal"], "method": "Plane-wave PAW DFT in VASP 6.6.1, in r²SCAN+rVV10, PBEsol, RPBE and LDA, with the dataset Pt (made for PBE), a cutoff of 400 eV and 0.3 eV of first-order Methfessel–Paxton smearing, from which the energies are extrapolated to none. In rVV10, b is 11.95. PBEsol relaxed the atoms, keeping their symmetry, until no force passed 0.005 eV/Å, with rough real-space projectors and 36 k-points in the whole zone. Each method's energy is a single point on that structure, stretched to the method's own bulk lattice, on 192 k-points in PBEsol and as dense a mesh in the others. Each slab's energy includes a small correction for the truncation of its Ewald sum. The runs have no spin. There is no spin–orbit, zero-point or thermal term. No reconstruction was tried, though some real faces and edges have one.", "definitions": "A vicinal face is a regular staircase of terraces and steps, each one layer high. The step's energy is the face's energy less that of its terraces, for each period or length of step, so it includes the steps' interaction at this spacing. The terraces' part is read from a straight line through the energies of relaxed flat slabs of 4 to 13 layers, whose single points have 1600 k-points, at as many Pt atoms for the area projected on the terrace. That fit, and the mean that gives the terrace's work function, weight the thicker slabs more. The dipole is the fall in the work function from the flat terrace's, times the face's area for each period of step and the vacuum's permittivity, and is positive with its positive end outward. Each slab was cut from the bulk crystal with a centre of inversion, so that its two faces are alike, and no atom is held. Lengths are in Å, and atoms are listed from the outermost in. Neighbours are those within 3.32 Å as cut. An atom's move and the mean change in its distances to them are from the slab as cut. Its d centre is the mean energy of its filled d states, relative to the Fermi level.", "known_errors": "This method missed our check against 13 measured step energies, some of which are free energies at high temperature. r²SCAN+rVV10's median error was 17% (PBEsol 11%, LDA 14%, RPBE 41%), within our mark of 20%, but only 61% of clearly different pairs came in the right order, where we asked for 80%. Its eight values on Cu, Ag, Pt and Pb were all within 20%, and two on TiN(100) within 31%. On Nb(110) it was five times the measured value, whose surface probably held oxygen. Its dipoles were 28% under the measured one on Cu(111), and 76% under on Pt(111). In PBEsol tests, steps' energies on Cu(111), Cu(100), Ru(0001), Mo(110) and Ir(111) stayed within ±1.5% in slabs 16 to 24 Å thick. Al's were up to 17% higher at 18 Å than at 24 Å with a denser k-mesh and wider smearing, and their dipoles were up to 3.5 times as large, or of the other sign. From 24 to 36 Å, four of Al's then stayed within ±3%, though their dipoles still moved by 10 to 28%. One on Ir(110) varied by ±9% from 18 to 30 Å, one on Pb(100) by ±10% from 18 to 24 Å, and one on Pb(111) by ±13% from 18 to 36 Å. On wide terraces of Cu and Ag, a k-mesh 1.7 times as dense each way moved them by 1 to 3%. Relaxing in each method moved those on Cu, Ru, Mo and TiN(100) by at most 0.5%. None of 13 steps found a lower structure when shaken in a cell twice as long.", "step_energy_meV_per_period": {"r²SCAN+rVV10": 48, "PBEsol": 54, "RPBE": -2, "LDA": 66}, "step_energy_meV_per_ang": {"r²SCAN+rVV10": 17.3, "PBEsol": 19.5, "RPBE": -0.7, "LDA": 23.9}, "agreement": "Its sign is too close to tell in at least one method, which is within 10 meV of zero.", "changes_in_PBEsol's_energy_per_period_in_numerical_checks": {"a slab about 13 Å thick in place of 18": "+10 meV (19%)", "a k-mesh about 1.25 times as coarse each way": "-3 meV (6%)", "the two flat slabs of the nearest thicknesses in place of the line through all": "-4 meV (7%)"}, "trial_with_spin": "In r²SCAN+rVV10, on the relaxation's k-mesh and begun with 1 μB on each transition-metal atom, the thinner slab kept no moment over 0.05 μB.", "vicinal_face's_surface_energy_J_per_m2": {"r²SCAN+rVV10": 2.354, "PBEsol": 2.201, "RPBE": 1.545, "LDA": 2.374}, "vicinal_face's_work_function_eV": {"r²SCAN+rVV10": 5.69, "PBEsol": 5.68, "RPBE": 5.41, "LDA": 5.93}, "step_dipole_debye_per_period": {"r²SCAN+rVV10": 0.068, "PBEsol": 0.06, "RPBE": 0.052, "LDA": 0.06}, "change_in_PBEsol's_dipole_on_the_thinner_slab": "-0.008 debye (13%)", "in_PBEsol": {"missing_neighbours_per_period_beyond_the_terraces'": 1.0, "estimate_from_the_terrace's_energy_and_square_roots_of_neighbour_counts_meV_per_period": 281, "fall_in_the_step's_energy_by_relaxation_meV_per_period": 176, "slab": {"face": "(5 -1 1)", "atoms": {"Pt": 23}, "thickness_in_the_terrace's_layers": 9.2, "cell_ang": [[2.769, 0.0, 0.0], [1.385, 7.195, 0.0], [0.0, 0.0, 28.6]], "upper_face's_atoms_that_lack_neighbours": ["Pt at 2.77 0.52 22.40; 7 neighbours; moved by +0.00 -0.01 -0.19; bonds -2.4%; d centre -2.68 eV", "Pt at 1.38 5.13 21.79; 8 neighbours; moved by +0.00 +0.06 -0.05; bonds -1.3%; d centre -2.70 eV", "Pt at 1.38 2.50 21.27; 10 neighbours; moved by +0.00 +0.10 +0.18; bonds +0.6%; d centre -2.89 eV"]}}, "terrace's_surface_energy_J_per_m2": {"r²SCAN+rVV10": 2.407, "PBEsol": 2.242, "RPBE": 1.607, "LDA": 2.411}, "terrace's_work_function_eV": {"r²SCAN+rVV10": 5.82, "PBEsol": 5.8, "RPBE": 5.51, "LDA": 6.05}, "bulk_lattices_ang": {"r²SCAN+rVV10": {"a": 3.935}, "PBEsol": {"a": 3.917}, "RPBE": {"a": 3.991}, "LDA": {"a": 3.902}}, "doubts": ["Some of these results are doubtful; see the notes after them."], "notes_on_the_results": {"doubts": ["A numerical check moves PBEsol's 54 meV by 10 meV, so the values may be off by about as much."]}, "run_times": ["r²SCAN+rVV10 fit of a bulk lattice, in VASP (1 atoms): 153 s on 16 vCPUs (AMD EPYC).", "PBEsol fit of a bulk lattice, in VASP (1 atoms): 38 s on 16 vCPUs (AMD EPYC).", "RPBE fit of a bulk lattice, in VASP (1 atoms): 43 s on 16 vCPUs (AMD EPYC).", "LDA fit of a bulk lattice, in VASP (1 atoms): 37 s on 16 vCPUs (AMD EPYC).", "PBEsol relaxation of a slab, in VASP, 12 runs (4 to 23 atoms): 46 to 587 s each on 16 vCPUs (AMD EPYC, Intel Xeon).", "r²SCAN+rVV10 single point of a slab, in VASP, 13 runs (4 to 23 atoms): 153 to 1,645 s each on 16 vCPUs (AMD EPYC, Intel Xeon).", "PBEsol single point of a slab, in VASP, 23 runs (4 to 23 atoms): 28 to 1,000 s each on 16 vCPUs (AMD EPYC, Intel Xeon).", "RPBE single point of a slab, in VASP, 12 runs (4 to 23 atoms): 48 to 792 s each on 16 vCPUs (AMD EPYC, Intel Xeon).", "LDA single point of a slab, in VASP, 20 runs (4 to 23 atoms): 49 to 669 s each on 16 vCPUs (AMD EPYC, Intel Xeon)."]}